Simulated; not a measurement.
{"step": "CH3CCHC(CH2)O* → CH3CCHCCH2* + O*", "face": "ScSi(010)", "about": "Part of a network of reactions for the thermal atomic layer deposition of ScSi on itself. The slab was cut from the crystal at rev-vdW-DF2's lattice (a = 3.975, b = 9.870, c = 3.658 Å), and is 7.6 Å thick, with its lowest 50% of atoms held and Sc and Si outermost. In rev-vdW-DF2 it had the lowest surface energy of 26 endings of 9 low-index faces that aren't polar, each in its smallest cell, at chemical potentials midway between those of the film's equilibria with its two neighbouring solids. In rev-vdW-DF2's tests of this slab with Cl, CO and an adatom, a finer k-mesh than the energies' moved an energy of adsorption by up to 0.01 eV (0.6%), a wider cell (where the site was the same) by 0.007 eV (0.3%), and more held layers by 0.02 eV (1.1%), where the percentages are of those energies' mean size. Its low work function can bring the program's warning of density in the vacuum, but 7.5 Å more vacuum moved the energies of HN(CH₃)₂, CH₃ and Br by at most 0.001 eV (0.1% of their binding).", "method": "Plane-wave PAW DFT in our DFT code. rev-vdW-DF2 made the structures and vibrations, from starts that learned potentials proposed, and r²SCAN+rVV10, optB88-vdW and RPBE are single points on those structures. optB88-vdW is close kin to rev-vdW-DF2, so their agreement shows little, and RPBE has no dispersion, so it binds large fragments too weakly. A star marks what is adsorbed. Each fragment is alone in its cell on a clean face, where a film that grows is crowded and rough. Energies are electronic, with no zero-point energy unless they say so. The slab is Sc32Si32, with its lowest 32 atoms held, in a cell of 1.16 nm² by 25 Å, with a dipole correction. Its k-mesh is 2×2 shifted for structures and 3×3 for energies, which are extrapolated from a Gaussian smearing of 0.2 eV. Each energy had a search for lower electronic states. rev-vdW-DF2's also tested for a magnet, and the other methods have spin only where it found one. Wavenumbers are with the slab held still, so by the reduced mass the stretch of a bond to one of its atoms is too low, by up to about half where that atom is much the lighter. Reactants and products are each at their lowest found, and apart, from runs that aren't among those timed here. Atoms count as bonded within 1.22 times the sum of their covalent radii plus 0.1 Å, and hollows of different stacking aren't told apart.", "search": "The learned potential PET-MAD began 18 scans and 40 guesses with the bonds half made, and refined the lowest, which it also tried at 24 other places. Another learned potential climbed from 32 copies of the lowest tops. DFT tried 2 of the lowest paths, and a lower one may exist. Moves between sites and conformers are taken to be faster than the step. One calculator jumped between all these structures, which is the likely cause of any warning on its trajectory's energy.", "known_errors": ["Against 15 barriers of small molecules on Ru, Rh, Ir and NiAl, derived from measurements (three are those of functionals that match molecular beams, one of them RPBE), the mean absolute error was 0.41 eV (46% of the mean size) in rev-vdW-DF2, 0.50 (55%) in r²SCAN+rVV10, 0.35 (39%) in optB88-vdW and 0.16 (18%) in RPBE. On average rev-vdW-DF2 put the 7 from the gas 0.56 eV (77%) too low, the 5 splittings on the surface 0.29 eV (31%) too low and the 3 recombinations 0.28 eV (22%) too high. In rev-vdW-DF2, 29 differences between them of over 0.2 eV (0.87 on average) were 58% off, and 86% had the right sign. So rev-vdW-DF2 missed our pass mark (0.2 eV and 25%, with differences under 50% off and 85% right in sign). RPBE met it. Trends between faces are barely tested. No measured case had a halogen, a precursor or a large ligand, or was on Mo or a silicide.", "A random 162 steps were searched again on PET-MAD alone, about three times as hard and from another seed. In rev-vdW-DF2 its top was over 0.1 eV lower (about 14% of a typical barrier) in 24, and that much higher in 11. Only 10 of the lower ones were converged saddles that lead to the products, and those were at most 0.5 eV lower.", "As a test of the program alone, VASP made r²SCAN+rVV10 single points on the same structures for 1099 steps of smaller fragments without spin. Its barriers differed from our DFT code's by a mean 0.004 eV (0.6% of their mean size), and by at most 0.03."], "outcome": "The top is a saddle that was converged on DFT's forces, with a negative curvature along its mode. DFT relaxations from its two sides gave the structures before and after it. Those could stop at 0.05 eV/Å, so either may be a shelf and no true minimum.", "top_above_the_reactants_eV": {"rev-vdW-DF2": 0.89, "r²SCAN+rVV10": 0.93, "optB88-vdW": 0.94, "RPBE": 1.14, "range": "0.25 eV, 26% of their mean size (0.05 eV without RPBE)"}, "reaction_energy_eV": {"rev-vdW-DF2": -0.49, "r²SCAN+rVV10": -0.43, "optB88-vdW": -0.44, "RPBE": -0.23, "range": "0.26 eV, 65% of their mean size (0.06 eV without RPBE)", "signs": "agree"}, "rates": {"about": "By transition-state theory, at kT/h over the highest in free energy of the top and the two sides, with no tunnelling, diffusion or count of equivalent paths. Where two fragments meet, a constant is per site, and is to be multiplied by both coverages. The adsorbate's atoms vibrate harmonically on a rigid slab, with imaginary modes and those under 50 cm⁻¹ raised to that, which understates the entropy of what is loosely bound.", "°C": [200, 300, 400], "forward": {"rev-vdW-DF2_zero_point_change_to_the_top_eV": -0.08, "rev-vdW-DF2_prefactor_over_the_top_at_300_°C_per_s": "4.9e+12", "log10_rate_constant_per_s": {"rev-vdW-DF2": [4.0, 5.5, 6.7], "r²SCAN+rVV10": [3.5, 5.2, 6.3], "optB88-vdW": [3.4, 5.1, 6.3], "RPBE": [1.2, 3.3, 4.7], "range": [2.8, 2.2, 2.0], "range_without_RPBE": [0.6, 0.4, 0.4]}}, "backward": {"rev-vdW-DF2_zero_point_change_to_the_top_eV": 0.02, "rev-vdW-DF2_prefactor_over_the_top_at_300_°C_per_s": "4.6e+12", "log10_rate_constant_per_s": {"rev-vdW-DF2": [-2.3, 0.3, 2.2], "r²SCAN+rVV10": [-2.1, 0.5, 2.3], "optB88-vdW": [-2.3, 0.3, 2.2], "RPBE": [-2.2, 0.4, 2.2], "range": [0.2, 0.2, 0.1], "range_without_RPBE": [0.2, 0.2, 0.1]}}}, "in_rev-vdW-DF2": {"apart": {"CH3CCHC(CH2)O*": "C to 1 Sc (×2); O to 1 Sc; C to 2 Sc", "CH3CCHCCH2*": "C to 2 Sc (×2); C to 2 Sc and 1 Si (×2)", "O*": "O to 2 Sc"}, "along_the_path": {"before": {"eV_against_the_top_on_the_structures_mesh": -0.87, "parting_C4–O5_Å": 1.32, "bonded": "C to 1 Sc (×2); O to 1 Sc; C to 2 Sc"}, "top": {"eV_against_the_top_on_the_structures_mesh": 0.0, "parting_C4–O5_Å": 1.71, "bonded": "C to 1 Sc (×2); C to 2 Sc and 1 Si; O to 2 Sc and 1 Si; C to 2 Sc"}, "after": {"eV_against_the_top_on_the_structures_mesh": -0.77, "parting_C4–O5_Å": 2.78, "bonded": "C to 1 Sc (×2); C to 2 Sc and 1 Si; O to 2 Sc and 1 Si; C to 2 Sc"}}, "at_the_top": {"bonds_to_the_slab_Å": {"C1–Sc(s)": [2.26], "C4–Si(s)": [2.13], "C4–Sc(s)": [2.56, 2.8], "O5–Si(s)": [1.89], "O5–Sc(s)": [2.16, 2.25], "C6–Sc(s)": [2.48], "C8–Sc(s)": [2.33, 2.68]}, "own_bonds_Å": {"C1–C4": 1.44, "C4–O5": 1.71, "C4–C6": 1.47, "C6–C8": 1.38, "C8–C9": 1.51}, "bader_charge_e": -2.56, "bader_charges_e": {"C1": -0.35, "C4": -0.29, "O5": -1.24, "C6": -0.2, "C8": -0.41, "C9": 0.01}, "work_function_eV": {"clean": 2.93, "with_it": 3.3}, "d_band_centre_of_the_bonded_atoms_when_clean_eV": 1.38, "largest_move_of_a_slab_atom_Å": 0.31, "wavenumbers_cm-1": "333i 110 120 161 162 200 261 270 320 351 384 437 446 505 507 595 726 805 893 951 989 1035 1090 1184 1254 1331 1392 1408 1419 1442 2866 2880 2893 2925 2941 3038", "structure_Å": "C1 0.00 0.00 2.14; H2 -1.06 0.22 1.91; H3 0.21 0.13 3.21; C4 0.59 -1.12 1.47; O5 -0.50 -2.33 0.94; C6 1.65 -1.87 2.16; H7 2.15 -1.31 2.98; C8 1.87 -3.22 1.97; C9 2.76 -3.90 2.97; H10 2.13 -4.38 3.74; H11 3.37 -4.71 2.52; H12 3.45 -3.21 3.51; Sc(s) 0.19 1.02 0.13; Si(s) 0.31 -1.58 -0.59; Sc(s) 2.96 -1.65 0.07; Sc(s) 0.60 -4.17 0.26; Sc(s) -2.36 -1.68 0.05"}}, "run_times": ["a search for a fragment's poses with the learned potential PET-MAD (76 atoms): 452 s on 16 vCPUs (AMD EPYC).", "a search for a step's saddles with the learned potential PET-MAD (76 atoms): 892 s on 16 vCPUs (AMD EPYC).", "rev-vdW-DF2 search for a saddle and its ends in our DFT code, with the learned potential PET-MAD choosing the steps (76 atoms): 786 s on 16 vCPUs (AMD EPYC).", "rev-vdW-DF2 relaxation of a slab in our DFT code (64 atoms): 66 s on 16 vCPUs (Intel Xeon).", "rev-vdW-DF2 single point on a slab in our DFT code, with a search for lower electronic states, 3 runs (64 to 76 atoms): 26 to 699 s each on 16 vCPUs (AMD EPYC, Intel Xeon).", "r²SCAN+rVV10 single point on a slab in our DFT code, with a search for lower electronic states, 2 runs (64 to 76 atoms): 99 to 269 s each on 16 vCPUs (AMD EPYC, Intel Xeon).", "optB88-vdW single point on a slab in our DFT code, with a search for lower electronic states, 2 runs (64 to 76 atoms): 34 to 62 s each on 16 vCPUs (AMD EPYC).", "RPBE single point on a slab in our DFT code, with a search for lower electronic states, 2 runs (64 to 76 atoms): 48 to 53 s each on 16 vCPUs (AMD EPYC, Intel Xeon).", "searches for saddles and their ends with a learned potential, and not DFT (76 atoms): 26 s on one shared H100.", "rev-vdW-DF2 force constants of an adsorbate by finite differences in our DFT code, 2 runs (76 atoms): 770 to 884 s each on 16 vCPUs (Intel Xeon)."]}